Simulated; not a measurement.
{"material": "PtIn₂ on Ge(110)", "family": "metallic compounds on silicon and germanium", "design": {"semiconductor": "Ge", "face": "(110)", "contact": "PtIn2"}, "name": "PtIn₂ on Ge(110)", "semiconductor": "Ge", "semiconductor_face": "(110)", "contact": "PtIn2", "contact_structure": "relaxed from COD 9009697", "contact_space_group": "Fm-3m", "spin": "none, so any magnetic order is left out", "terminating_element": null, "segregated_element": null, "method": "Periodic cells of alternating semiconductor and contact, each with two interfaces and its own orientation of the contact, which takes the strain. The learned potential PET-MAD chose each cell's endings and arrangement. Our DFT code then relaxed all but the semiconductor's middle in r²SCAN (PAW, 480 eV). A barrier joins r²SCAN's Fermi level to the bulk's HSE06 band edges through the electrostatic potential in that middle, with spin–orbit coupling in the valence edge. It and the interface energy are means of the cell's two interfaces. The interface energy is against the bulk semiconductor and the strained contact, whose strain energy is the learned potential's, at the chemical potentials given, which are in the middle of any range that is left free, and against the pure element for any added atoms. That with no reservoir has each cell at the potentials that favour it least, of those that the two crystals allow. A relaxation has settled once its forces are under 0.12 eV/Å and the next step promises under 0.03 eV, or once they are under 0.35 eV/Å and two steps have gained under 0.03 eV.", "check_against_measurements": {"summary": "This method failed its comparison with measurements on such contacts. Against published barriers of 12 compound contacts on Si and Ge, half of them sputtered nitrides and most with one reading, it was 0.30 eV off (root mean square). The difference between two contacts was 0.36 eV off, which is worse than the 0.26 eV of predicting none, and had the right sign in only 7 of 18 pairs that differ by 0.2 eV or more. Three of the nitrides, including the worst miss, had an amorphous layer at the interface, which the calculation lacks, but it fails without them too. SiGe and interface energies are unchecked. So these values are this method's, and aren't known to be a real contact's.", "properties": {}}, "known_limit": "In the comparison with measurements, six of the seven contacts on Ge whose electron barriers were calculated under 0.35 eV measure 0.49 to 0.60 eV. So a low calculated electron barrier on Ge, or a high one for holes, is probably not a real contact's.", "notes": ["every interface is clean and at 0 K; the search lets the outer 3 to 4 Å of each crystal mix, which for a reactive metal can take up most or all of the contact, as that may be only 11 Å thick", "the search is short and can miss the lowest arrangement, and the barriers have no image lowering or band bending", "the k-mesh is shifted to leave out the zone's centre, so states at a band's very edge aren't sampled; a negative barrier means that the Fermi level lies in the band, and its size is rough", "VASP supplied the band edges' small steps from the k-mesh to the true extrema, and the spin–orbit shift"], "caution": "Some of these results are doubtful; see the notes after them.", "electron_barrier_eV": 0.65, "hole_barrier_eV": 0.0, "hse06_band_gap_eV": 0.65, "interface_energy_J_per_m2": 0.86, "interface_energy_with_no_reservoir_J_per_m2": 0.9, "values_are": "means over the cells", "cells_without_a_result": 0, "barrier_standard_error_eV": 0.1, "barrier_standard_error_is": "from the 0.14 eV by which such a contact's cells usually scatter", "chemical_potentials_against_the_elements_eV": {"Ge": 0.0, "Pt": -0.91, "In": -0.46}, "cells": [{"contact_face": "(110)", "contact_strains_percent": [2.3, 2.3], "area_angstrom2": 91.1, "formula": "Ge104In42Pt21", "electron_barrier_eV": 0.61, "hole_barrier_eV": 0.04, "interface_energy_J_per_m2": 0.79, "k_mesh": [4, 2, 1], "largest_force_eV_per_angstrom": 0.041, "relaxation_settled": true, "thickest_mixed_layer_angstrom": 0.0, "contact_atoms": 63, "contact_atoms_over_3.6_angstrom_from_the_semiconductors": 45, "structure_from_the_learned_potential": {"lattice_angstrom": [[8.027, 0.0, 0.0], [0.0, 11.351, 0.0], [1.327, -1.9, 41.892]], "species": ["In", "In", "Pt", "Pt", "In", "In", "Pt", "In", "In", "In", "In", "In", "In", "Pt", "Pt", "In", "In", "Pt", "Ge", "Ge", "Ge", "Ge", "Ge", "Ge", "Ge", "Ge", "Ge", "Ge", "Ge", "Ge", "Ge", "Ge", "Ge", "Ge", "Ge", "Ge", "Ge", "Ge", "Ge", "Ge", "Ge", "Ge", "Ge", "Ge", "Ge", "Ge", "Ge", "Ge", "Ge", "Ge", "Ge", "Ge", "Ge", "Ge", "Ge", "Ge", "Ge", "Ge", "Ge", "Ge", "Ge", "Ge", "Ge", "Ge", "Ge", "Ge", "Ge", "Ge", "Ge", "Ge", "Ge", "Ge", "Ge", "Ge", "Ge", "Ge", "Ge", "Ge", "Ge", "Ge", "Ge", "Ge", "Ge", "Ge", "Ge", "Ge", "Ge", "Ge", "Ge", "Ge", "Ge", "Ge", "Ge", "Ge", "Ge", "Ge", "Ge", "Ge", "Ge", "Ge", "Ge", "Ge", "Ge", "Ge", "Ge", "Ge", "Ge", "Ge", "Ge", "Ge", "Ge", "Ge", "Ge", "Ge", "Ge", "Ge", "Ge", "Ge", "Ge", "Ge", "Ge", "Ge", "Pt", "In", "In", "Pt", "Pt", "In", "In", "In", "In", "In", "In", "Pt", "In", "In", "Pt", "Pt", "In", "In", "In", "In", "In", "In", "In", "In", "Pt", "Pt", "Pt", "In", "In", "In", "In", "In", "In", "Pt", "Pt", "Pt", "In", "In", "In", "In", "In", "In", "Pt", "Pt", "Pt"], "cartesian_positions_angstrom": [[2.305, 1.58, -16.613], [7.709, 11.204, -16.608], [2.391, 10.173, -16.573], [7.63, 2.61, -16.575], [7.628, 5.498, -16.524], [2.4, 7.287, -16.522], [5.013, 6.389, -16.484], [4.971, 3.558, -16.464], [5.051, 9.222, -16.462], [1.132, 3.732, -14.715], [0.858, 9.054, -14.716], [3.763, 11.165, -14.353], [6.254, 1.624, -14.354], [3.515, 2.533, -14.346], [6.499, 10.246, -14.339], [3.66, 5.603, -14.227], [6.363, 7.168, -14.224], [0.999, 6.391, -13.983], [1.713, 8.16, -12.154], [0.302, 4.613, -12.147], [3.738, 9.728, -12.109], [6.304, 3.05, -12.106], [2.232, 2.875, -12.121], [7.806, 9.901, -12.122], [5.823, 8.446, -11.974], [4.217, 4.328, -11.976], [6.039, 1.464, -10.178], [3.999, 11.312, -10.173], [2.017, 1.41, -10.143], [8.018, 11.362, -10.14], [1.992, 7.095, -9.953], [6.022, 7.078, -9.955], [4.015, 5.694, -9.954], [0.022, 5.682, -9.951], [2.002, 2.789, -8.07], [5.998, 2.784, -8.067], [8.034, 9.981, -8.07], [4.038, 9.986, -8.066], [2.024, 8.568, -8.009], [6.035, 8.544, -8.005], [8.012, 4.203, -8.01], [4.002, 4.226, -8.007], [6.02, 7.095, -6.02], [6.02, 1.419, -6.02], [2.007, 7.095, -6.02], [2.007, 1.419, -6.02], [0.0, 0.0, -6.02], [0.0, 5.676, -6.02], [4.013, 0.0, -6.02], [4.013, 5.676, -6.02], [0.0, 9.932, -4.013], [0.0, 4.257, -4.013], [4.013, 9.932, -4.013], [4.013, 4.257, -4.013], [2.007, 2.838, -4.013], [2.007, 8.514, -4.013], [6.02, 2.838, -4.013], [6.02, 8.514, -4.013], [2.007, 1.419, -2.007], [2.007, 7.095, -2.007], [6.02, 1.419, -2.007], [6.02, 7.095, -2.007], [4.013, 5.676, -2.007], [4.013, 0.0, -2.007], [0.0, 5.676, -2.007], [0.0, 0.0, -2.007], [4.013, 4.257, 0.0], [4.013, 9.932, 0.0], [0.0, 4.257, 0.0], [0.0, 9.932, 0.0], [6.02, 8.514, 0.0], [6.02, 2.838, 0.0], [2.007, 8.514, 0.0], [2.007, 2.838, 0.0], [6.02, 7.095, 2.007], [6.02, 1.419, 2.007], [2.007, 7.095, 2.007], [2.007, 1.419, 2.007], [0.0, 0.0, 2.007], [0.0, 5.676, 2.007], [4.013, 0.0, 2.007], [4.013, 5.676, 2.007], [0.0, 9.932, 4.013], [0.0, 4.257, 4.013], [4.013, 9.932, 4.013], [4.013, 4.257, 4.013], [2.007, 2.838, 4.013], [2.007, 8.514, 4.013], [6.02, 2.838, 4.013], [6.02, 8.514, 4.013], [2.007, 1.419, 6.02], [2.007, 7.095, 6.02], [6.02, 1.419, 6.02], [6.02, 7.095, 6.02], [4.013, 5.676, 6.02], [4.013, 0.0, 6.02], [0.0, 5.676, 6.02], [0.0, 0.0, 6.02], [8.012, 9.9, 8.006], [3.995, 9.876, 8.009], [2.018, 2.869, 8.005], [6.033, 2.891, 8.009], [0.02, 4.309, 8.066], [4.017, 4.305, 8.07], [1.982, 8.456, 8.068], [6.013, 8.463, 8.071], [8.023, 0.017, 9.954], [4.028, 11.352, 9.951], [2.004, 1.399, 9.953], [5.999, 1.415, 9.952], [4.0, 5.683, 10.142], [6.025, 7.083, 10.143], [8.006, 5.633, 10.172], [2.02, 7.136, 10.179], [0.204, 10.002, 11.974], [1.796, 2.762, 11.974], [3.783, 4.214, 12.12], [6.246, 8.548, 12.12], [2.288, 8.721, 12.108], [7.738, 4.047, 12.104], [4.313, 10.282, 12.145], [5.715, 2.478, 12.152], [5.009, 0.707, 13.978], [2.346, 1.485, 14.22], [7.67, 11.265, 14.231], [2.493, 4.561, 14.339], [7.526, 8.205, 14.342], [7.78, 5.481, 14.35], [2.244, 7.289, 14.353], [5.145, 9.401, 14.719], [4.869, 3.363, 14.725], [1.041, 3.542, 16.46], [0.955, 9.225, 16.465], [0.999, 0.708, 16.485], [6.412, 1.601, 16.522], [3.611, 11.17, 16.524], [6.409, 4.487, 16.574], [3.616, 8.278, 16.578], [3.7, 5.521, 16.609], [6.322, 7.246, 16.613], [2.346, 1.692, 18.71], [5.038, 9.261, 18.741], [7.752, 5.44, 18.766], [4.983, 3.517, 18.743], [7.67, 11.083, 18.71], [2.266, 7.315, 18.763], [5.008, 0.71, 18.736], [7.681, 8.284, 18.782], [2.34, 4.481, 18.779], [6.384, 1.681, 20.919], [1.042, 9.27, 20.955], [3.711, 5.458, 20.969], [0.956, 3.522, 20.974], [3.628, 11.096, 20.922], [6.296, 7.283, 20.939], [0.994, 0.716, 20.93], [3.669, 8.276, 20.948], [6.345, 4.483, 20.964], [2.356, 1.687, 23.148], [5.072, 9.236, 23.133], [7.694, 5.47, 23.183], [4.992, 3.509, 23.181], [7.613, 11.111, 23.125], [2.299, 7.293, 23.152], [4.997, 0.717, 23.114], [7.682, 8.265, 23.115], [2.331, 4.49, 23.159]]}, "structure_relaxed_in_r2scan": {"lattice_angstrom": [[8.027, 0.0, 0.0], [0.0, 11.351, 0.0], [1.308, -1.91, 41.855]], "species": ["In", "In", "Pt", "Pt", "In", "In", "Pt", "In", "In", "In", "In", "In", "In", "Pt", "Pt", "In", "In", "Pt", "Ge", "Ge", "Ge", "Ge", "Ge", "Ge", "Ge", "Ge", "Ge", "Ge", "Ge", "Ge", "Ge", "Ge", "Ge", "Ge", "Ge", "Ge", "Ge", "Ge", "Ge", "Ge", "Ge", "Ge", "Ge", "Ge", "Ge", "Ge", "Ge", "Ge", "Ge", "Ge", "Ge", "Ge", "Ge", "Ge", "Ge", "Ge", "Ge", "Ge", "Ge", "Ge", "Ge", "Ge", "Ge", "Ge", "Ge", "Ge", "Ge", "Ge", "Ge", "Ge", "Ge", "Ge", "Ge", "Ge", "Ge", "Ge", "Ge", "Ge", "Ge", "Ge", "Ge", "Ge", "Ge", "Ge", "Ge", "Ge", "Ge", "Ge", "Ge", "Ge", "Ge", "Ge", "Ge", "Ge", "Ge", "Ge", "Ge", "Ge", "Ge", "Ge", "Ge", "Ge", "Ge", "Ge", "Ge", "Ge", "Ge", "Ge", "Ge", "Ge", "Ge", "Ge", "Ge", "Ge", "Ge", "Ge", "Ge", "Ge", "Ge", "Ge", "Ge", "Ge", "Pt", "In", "In", "Pt", "Pt", "In", "In", "In", "In", "In", "In", "Pt", "In", "In", "Pt", "Pt", "In", "In", "In", "In", "In", "In", "In", "In", "Pt", "Pt", "Pt", "In", "In", "In", "In", "In", "In", "Pt", "Pt", "Pt", "In", "In", "In", "In", "In", "In", "Pt", "Pt", "Pt"], "cartesian_positions_angstrom": [[2.315, 1.578, -16.555], [7.712, 11.217, -16.56], [2.379, 10.185, -16.542], [7.649, 2.614, -16.532], [7.633, 5.48, -16.523], [2.417, 7.321, -16.516], [5.02, 6.399, -16.449], [4.99, 3.579, -16.433], [5.048, 9.232, -16.446], [1.15, 3.725, -14.682], [0.861, 9.079, -14.681], [3.765, 11.163, -14.339], [6.262, 1.632, -14.344], [3.532, 2.541, -14.279], [6.503, 10.257, -14.282], [3.645, 5.649, -14.198], [6.391, 7.139, -14.202], [1.006, 6.405, -13.986], [1.677, 8.149, -12.12], [0.33, 4.63, -12.124], [3.687, 9.728, -12.099], [6.345, 3.05, -12.089], [2.221, 2.883, -12.082], [7.807, 9.892, -12.086], [5.786, 8.458, -12.002], [4.243, 4.313, -12.009], [6.034, 1.46, -10.163], [3.995, 11.31, -10.164], [2.015, 1.405, -10.119], [8.012, 11.364, -10.117], [1.99, 7.083, -9.931], [6.017, 7.082, -9.975], [4.012, 5.684, -9.974], [0.015, 5.689, -9.93], [1.998, 2.801, -8.062], [5.99, 2.785, -8.063], [8.033, 9.968, -8.061], [4.041, 9.987, -8.063], [2.03, 8.571, -8.004], [6.029, 8.543, -8.011], [8.002, 4.198, -8.006], [4.0, 4.226, -8.011], [6.02, 7.095, -6.02], [6.02, 1.419, -6.02], [2.007, 7.095, -6.02], [2.007, 1.419, -6.02], [0.0, 0.0, -6.02], [0.0, 5.676, -6.02], [4.013, 0.0, -6.02], [4.013, 5.676, -6.02], [0.0, 9.932, -4.013], [0.0, 4.257, -4.013], [4.013, 9.932, -4.013], [4.013, 4.257, -4.013], [2.007, 2.838, -4.013], [2.007, 8.514, -4.013], [6.02, 2.838, -4.013], [6.02, 8.514, -4.013], [2.007, 1.419, -2.007], [2.007, 7.095, -2.007], [6.02, 1.419, -2.007], [6.02, 7.095, -2.007], [4.013, 5.676, -2.007], [4.013, 0.0, -2.007], [0.0, 5.676, -2.007], [0.0, 0.0, -2.007], [4.013, 4.257, 0.0], [4.013, 9.932, 0.0], [0.0, 4.257, 0.0], [0.0, 9.932, 0.0], [6.02, 8.514, 0.0], [6.02, 2.838, 0.0], [2.007, 8.514, 0.0], [2.007, 2.838, 0.0], [6.02, 7.095, 2.007], [6.02, 1.419, 2.007], [2.007, 7.095, 2.007], [2.007, 1.419, 2.007], [0.0, 0.0, 2.007], [0.0, 5.676, 2.007], [4.013, 0.0, 2.007], [4.013, 5.676, 2.007], [0.0, 9.932, 4.013], [0.0, 4.257, 4.013], [4.013, 9.932, 4.013], [4.013, 4.257, 4.013], [2.007, 2.838, 4.013], [2.007, 8.514, 4.013], [6.02, 2.838, 4.013], [6.02, 8.514, 4.013], [2.007, 1.419, 6.02], [2.007, 7.095, 6.02], [6.02, 1.419, 6.02], [6.02, 7.095, 6.02], [4.013, 5.676, 6.02], [4.013, 0.0, 6.02], [0.0, 5.676, 6.02], [0.0, 0.0, 6.02], [8.018, 9.904, 8.013], [3.991, 9.876, 8.006], [2.02, 2.87, 8.012], [6.045, 2.898, 8.006], [0.031, 4.312, 8.064], [4.022, 4.295, 8.063], [1.98, 8.46, 8.064], [6.014, 8.479, 8.062], [8.031, 0.015, 9.976], [4.032, 11.365, 9.933], [2.01, 1.413, 9.976], [6.007, 1.41, 9.933], [4.007, 5.692, 10.121], [6.036, 7.085, 10.12], [8.014, 5.637, 10.165], [2.027, 7.139, 10.167], [0.237, 9.993, 12.005], [1.776, 2.784, 12.012], [3.799, 4.215, 12.086], [6.244, 8.557, 12.09], [2.336, 8.722, 12.102], [7.701, 4.048, 12.092], [4.347, 10.3, 12.122], [5.69, 2.468, 12.129], [5.014, 0.695, 13.989], [2.374, 1.449, 14.203], [7.656, 11.306, 14.21], [2.49, 4.56, 14.284], [7.541, 8.194, 14.29], [7.784, 5.468, 14.348], [2.254, 7.29, 14.345], [5.156, 9.373, 14.687], [4.871, 3.375, 14.69], [1.032, 3.524, 16.442], [0.972, 9.222, 16.454], [1.002, 0.704, 16.457], [6.416, 1.621, 16.53], [3.605, 11.134, 16.525], [6.398, 4.489, 16.54], [3.641, 8.268, 16.551], [3.705, 5.524, 16.561], [6.336, 7.237, 16.572], [2.347, 1.687, 18.715], [5.046, 9.25, 18.73], [7.764, 5.45, 18.742], [4.974, 3.502, 18.719], [7.68, 11.077, 18.707], [2.266, 7.308, 18.744], [5.014, 0.694, 18.716], [7.683, 8.286, 18.74], [2.347, 4.479, 18.736], [6.385, 1.676, 20.919], [1.03, 9.255, 20.944], [3.716, 5.451, 20.952], [0.951, 3.519, 20.949], [3.62, 11.095, 20.916], [6.305, 7.291, 20.925], [0.99, 0.713, 20.944], [3.668, 8.273, 20.935], [6.347, 4.482, 20.924], [2.362, 1.693, 23.149], [5.068, 9.239, 23.126], [7.682, 5.47, 23.162], [4.987, 3.507, 23.15], [7.596, 11.094, 23.123], [2.287, 7.294, 23.136], [4.987, 0.716, 23.131], [7.678, 8.26, 23.127], [2.321, 4.5, 23.151]]}}, {"contact_face": "(111)", "contact_strains_percent": [2.3, 0.3], "area_angstrom2": 91.1, "formula": "Ge96In38Pt20", "electron_barrier_eV": 0.69, "hole_barrier_eV": -0.04, "interface_energy_J_per_m2": 0.93, "k_mesh": [4, 2, 1], "largest_force_eV_per_angstrom": 0.059, "relaxation_settled": true, "thickest_mixed_layer_angstrom": 0.0, "contact_atoms": 58, "contact_atoms_over_3.6_angstrom_from_the_semiconductors": 37, "structure_from_the_learned_potential": {"lattice_angstrom": [[-8.027, 0.0, 0.0], [-4.013, -11.351, 0.0], [0.334, 0.001, 38.588]], "species": ["In", "In", "In", "In", "In", "Pt", "Pt", "Pt", "Pt", "Pt", "In", "In", "In", "In", "In", "Ge", "Ge", "Ge", "Ge", "Ge", "Ge", "Ge", "Ge", "Ge", "Ge", "Ge", "Ge", "Ge", "Ge", "Ge", "Ge", "Ge", "Ge", "Ge", "Ge", "Ge", "Ge", "Ge", "Ge", "Ge", "Ge", "Ge", "Ge", "Ge", "Ge", "Ge", "Ge", "Ge", "Ge", "Ge", "Ge", "Ge", "Ge", "Ge", "Ge", "Ge", "Ge", "Ge", "Ge", "Ge", "Ge", "Ge", "Ge", "Ge", "Ge", "Ge", "Ge", "Ge", "Ge", "Ge", "Ge", "Ge", "Ge", "Ge", "Ge", "Ge", "Ge", "Ge", "Ge", "Ge", "Ge", "Ge", "Ge", "Ge", "Ge", "Ge", "Ge", "Ge", "Ge", "Ge", "Ge", "Ge", "Ge", "Ge", "Ge", "Ge", "Ge", "Ge", "Ge", "Ge", "Ge", "Ge", "Ge", "Ge", "Ge", "Ge", "Ge", "Ge", "Ge", "Ge", "Ge", "In", "In", "In", "Pt", "Pt", "Pt", "Pt", "Pt", "In", "In", "In", "In", "In", "In", "In", "In", "In", "In", "Pt", "Pt", "Pt", "Pt", "Pt", "In", "In", "In", "In", "In", "In", "In", "In", "In", "In", "Pt", "Pt", "Pt", "Pt", "Pt", "In", "In", "In", "In", "In"], "cartesian_positions_angstrom": [[-3.566, -8.671, -14.896], [-7.642, -6.574, -14.838], [-7.522, -10.862, -14.758], [-7.411, -1.893, -14.784], [-3.649, -4.002, -14.685], [-10.177, -10.892, -14.037], [-2.297, -6.475, -14.039], [-6.295, -4.347, -13.978], [-6.135, -8.602, -13.864], [-2.044, -1.844, -13.744], [-8.956, -4.374, -13.16], [-4.745, -10.85, -13.098], [-4.745, -6.373, -12.776], [-9.436, -8.657, -12.574], [-4.457, -1.22, -12.478], [-6.433, -2.988, -11.922], [-6.943, -7.971, -11.579], [-0.785, -2.064, -11.528], [-3.89, -5.649, -10.253], [-1.738, -4.285, -10.222], [-10.122, -9.911, -10.195], [-4.235, -11.257, -10.147], [-4.138, -0.043, -10.066], [-7.765, -5.91, -10.087], [-6.271, -9.799, -9.987], [-5.906, -4.291, -9.92], [-3.981, -7.029, -8.122], [-1.971, -2.912, -8.091], [-10.071, -8.562, -8.084], [-8.071, -1.355, -8.068], [-3.994, -1.44, -8.05], [-6.042, -2.794, -8.001], [-8.053, -7.138, -7.983], [-6.008, -8.467, -7.961], [-10.033, -9.932, -6.02], [-6.02, -9.932, -6.02], [-6.02, -4.257, -6.02], [-2.007, -4.257, -6.02], [-8.027, -5.676, -6.02], [-4.013, -5.676, -6.02], [-8.027, -11.351, -6.02], [-4.013, -11.351, -6.02], [-8.027, -7.095, -4.013], [-4.013, -7.095, -4.013], [-4.013, -1.419, -4.013], [-8.027, -1.419, -4.013], [-6.02, -2.838, -4.013], [-2.007, -2.838, -4.013], [-6.02, -8.514, -4.013], [-10.033, -8.514, -4.013], [-6.02, -4.257, -2.007], [-2.007, -4.257, -2.007], [-6.02, -9.932, -2.007], [-10.033, -9.932, -2.007], [-8.027, -11.351, -2.007], [-4.013, -11.351, -2.007], [-4.013, -5.676, -2.007], [-8.027, -5.676, -2.007], [-4.013, -1.419, 0.0], [-8.027, -1.419, 0.0], [-4.013, -7.095, 0.0], [-8.027, -7.095, 0.0], [-6.02, -8.514, 0.0], [-10.033, -8.514, 0.0], [-2.007, -2.838, 0.0], [-6.02, -2.838, 0.0], [-6.02, -9.932, 2.007], [-10.033, -9.932, 2.007], [-2.007, -4.257, 2.007], [-6.02, -4.257, 2.007], [-4.013, -5.676, 2.007], [-8.027, -5.676, 2.007], [-4.013, -11.351, 2.007], [-8.027, -11.351, 2.007], [-4.013, -7.095, 4.013], [-8.027, -7.095, 4.013], [-8.027, -1.419, 4.013], [-4.013, -1.419, 4.013], [-2.007, -2.838, 4.013], [-6.02, -2.838, 4.013], [-10.033, -8.514, 4.013], [-6.02, -8.514, 4.013], [-2.007, -4.257, 6.02], [-6.02, -4.257, 6.02], [-10.033, -9.932, 6.02], [-6.02, -9.932, 6.02], [-4.013, -11.351, 6.02], [-8.027, -11.351, 6.02], [-8.027, -5.676, 6.02], [-4.013, -5.676, 6.02], [-4.002, -7.128, 7.987], [-6.023, -8.485, 7.98], [-5.997, -2.808, 8.003], [-3.971, -1.366, 8.047], [-8.035, -1.445, 8.068], [-10.011, -8.55, 8.074], [-8.06, -7.048, 8.107], [-2.043, -2.91, 8.094], [-6.155, -4.3, 9.933], [-5.726, -9.829, 10.004], [-4.285, -5.929, 10.11], [-7.796, -11.248, 10.092], [-7.85, -0.06, 10.11], [-8.185, -5.646, 10.206], [-9.908, -9.882, 10.194], [-2.317, -4.299, 10.206], [-3.361, -2.046, 11.482], [-4.853, -8.088, 11.634], [-5.817, -2.87, 11.905], [-7.629, -1.159, 12.381], [-10.554, -8.746, 12.414], [-7.323, -6.364, 12.693], [-7.342, -10.845, 12.973], [-3.041, -4.355, 13.118], [-1.859, -1.8, 13.53], [-10.065, -10.903, 13.686], [-6.063, -8.556, 13.76], [-9.852, -6.671, 13.728], [-5.724, -4.342, 13.867], [-8.383, -4.018, 14.526], [-4.635, -1.848, 14.598], [-4.596, -10.785, 14.576], [-4.439, -6.618, 14.667], [-8.6, -8.777, 14.761], [-5.85, -4.191, 16.558], [-1.868, -1.882, 16.329], [-9.927, -11.006, 16.473], [-5.929, -8.701, 16.539], [-9.843, -6.382, 16.473], [-4.494, -6.451, 17.42], [-8.529, -4.116, 17.36], [-4.516, -1.908, 17.389], [-4.551, -10.993, 17.352], [-8.578, -8.716, 17.464], [-7.199, -1.88, 18.262], [-7.196, -11.004, 18.272], [-3.198, -8.728, 18.241], [-7.207, -6.419, 18.258], [-3.142, -4.146, 18.269], [-4.555, -6.418, 20.154], [-8.569, -4.134, 20.139], [-4.533, -1.901, 20.148], [-4.568, -11.003, 20.128], [-8.546, -8.725, 20.174], [-3.201, -8.715, 20.972], [-7.232, -6.45, 20.997], [-3.195, -4.125, 21.056], [-7.208, -1.903, 21.029], [-7.201, -10.999, 21.05], [-5.868, -4.2, 21.9], [-1.838, -1.88, 22.062], [-9.866, -10.979, 21.851], [-5.852, -8.719, 21.924], [-9.907, -6.399, 21.838]]}, "structure_relaxed_in_r2scan": {"lattice_angstrom": [[-8.027, 0.0, 0.0], [-4.013, -11.351, 0.0], [0.385, -0.044, 38.587]], "species": ["In", "In", "In", "In", "In", "Pt", "Pt", "Pt", "Pt", "Pt", "In", "In", "In", "In", "In", "Ge", "Ge", "Ge", "Ge", "Ge", "Ge", "Ge", "Ge", "Ge", "Ge", "Ge", "Ge", "Ge", "Ge", "Ge", "Ge", "Ge", "Ge", "Ge", "Ge", "Ge", "Ge", "Ge", "Ge", "Ge", "Ge", "Ge", "Ge", "Ge", "Ge", "Ge", "Ge", "Ge", "Ge", "Ge", "Ge", "Ge", "Ge", "Ge", "Ge", "Ge", "Ge", "Ge", "Ge", "Ge", "Ge", "Ge", "Ge", "Ge", "Ge", "Ge", "Ge", "Ge", "Ge", "Ge", "Ge", "Ge", "Ge", "Ge", "Ge", "Ge", "Ge", "Ge", "Ge", "Ge", "Ge", "Ge", "Ge", "Ge", "Ge", "Ge", "Ge", "Ge", "Ge", "Ge", "Ge", "Ge", "Ge", "Ge", "Ge", "Ge", "Ge", "Ge", "Ge", "Ge", "Ge", "Ge", "Ge", "Ge", "Ge", "Ge", "Ge", "Ge", "Ge", "Ge", "Ge", "In", "In", "In", "Pt", "Pt", "Pt", "Pt", "Pt", "In", "In", "In", "In", "In", "In", "In", "In", "In", "In", "Pt", "Pt", "Pt", "Pt", "Pt", "In", "In", "In", "In", "In", "In", "In", "In", "In", "In", "Pt", "Pt", "Pt", "Pt", "Pt", "In", "In", "In", "In", "In"], "cartesian_positions_angstrom": [[-3.592, -8.659, -14.884], [-7.639, -6.566, -14.836], [-7.531, -10.879, -14.775], [-7.429, -1.877, -14.828], [-3.651, -4.017, -14.72], [-10.183, -10.896, -14.05], [-2.29, -6.464, -14.064], [-6.29, -4.315, -13.966], [-6.158, -8.589, -13.824], [-2.053, -1.831, -13.788], [-8.964, -4.325, -13.26], [-4.759, -10.864, -13.128], [-4.73, -6.352, -12.766], [-9.411, -8.67, -12.609], [-4.461, -1.226, -12.488], [-6.465, -2.979, -11.89], [-6.94, -7.931, -11.55], [-0.813, -2.099, -11.529], [-3.873, -5.651, -10.236], [-1.731, -4.261, -10.179], [-10.116, -9.907, -10.195], [-4.229, -11.279, -10.142], [-4.142, -0.052, -10.06], [-7.77, -5.901, -10.064], [-6.278, -9.803, -9.991], [-5.896, -4.299, -9.914], [-3.968, -7.036, -8.115], [-1.97, -2.902, -8.066], [-10.062, -8.566, -8.079], [-8.073, -1.362, -8.055], [-3.993, -1.443, -8.046], [-6.043, -2.794, -8.004], [-8.043, -7.144, -7.981], [-5.994, -8.479, -7.96], [-10.033, -9.932, -6.02], [-6.02, -9.932, -6.02], [-6.02, -4.257, -6.02], [-2.007, -4.257, -6.02], [-8.027, -5.676, -6.02], [-4.013, -5.676, -6.02], [-8.027, -11.351, -6.02], [-4.013, -11.351, -6.02], [-8.027, -7.095, -4.013], [-4.013, -7.095, -4.013], [-4.013, -1.419, -4.013], [-8.027, -1.419, -4.013], [-6.02, -2.838, -4.013], [-2.007, -2.838, -4.013], [-6.02, -8.514, -4.013], [-10.033, -8.514, -4.013], [-6.02, -4.257, -2.007], [-2.007, -4.257, -2.007], [-6.02, -9.932, -2.007], [-10.033, -9.932, -2.007], [-8.027, -11.351, -2.007], [-4.013, -11.351, -2.007], [-4.013, -5.676, -2.007], [-8.027, -5.676, -2.007], [-4.013, -1.419, 0.0], [-8.027, -1.419, 0.0], [-4.013, -7.095, 0.0], [-8.027, -7.095, 0.0], [-6.02, -8.514, 0.0], [-10.033, -8.514, 0.0], [-2.007, -2.838, 0.0], [-6.02, -2.838, 0.0], [-6.02, -9.932, 2.007], [-10.033, -9.932, 2.007], [-2.007, -4.257, 2.007], [-6.02, -4.257, 2.007], [-4.013, -5.676, 2.007], [-8.027, -5.676, 2.007], [-4.013, -11.351, 2.007], [-8.027, -11.351, 2.007], [-4.013, -7.095, 4.013], [-8.027, -7.095, 4.013], [-8.027, -1.419, 4.013], [-4.013, -1.419, 4.013], [-2.007, -2.838, 4.013], [-6.02, -2.838, 4.013], [-10.033, -8.514, 4.013], [-6.02, -8.514, 4.013], [-2.007, -4.257, 6.02], [-6.02, -4.257, 6.02], [-10.033, -9.932, 6.02], [-6.02, -9.932, 6.02], [-4.013, -11.351, 6.02], [-8.027, -11.351, 6.02], [-8.027, -5.676, 6.02], [-4.013, -5.676, 6.02], [-4.0, -7.123, 8.0], [-6.032, -8.48, 7.977], [-5.992, -2.812, 8.016], [-3.967, -1.378, 8.021], [-8.027, -1.44, 8.066], [-10.008, -8.552, 8.07], [-8.07, -7.037, 8.109], [-2.035, -2.891, 8.054], [-6.156, -4.304, 9.944], [-5.711, -9.824, 9.999], [-4.28, -5.923, 10.121], [-7.777, -11.283, 10.066], [-7.844, -0.058, 10.109], [-8.192, -5.632, 10.22], [-9.886, -9.904, 10.176], [-2.337, -4.256, 10.137], [-3.356, -2.106, 11.473], [-4.82, -8.066, 11.62], [-5.8, -2.854, 11.908], [-7.655, -1.177, 12.365], [-10.553, -8.778, 12.405], [-7.358, -6.383, 12.716], [-7.339, -10.895, 12.994], [-3.059, -4.302, 13.312], [-1.856, -1.8, 13.553], [-10.051, -10.919, 13.699], [-6.074, -8.579, 13.722], [-9.912, -6.665, 13.726], [-5.736, -4.342, 13.872], [-8.365, -4.012, 14.514], [-4.646, -1.836, 14.636], [-4.595, -10.799, 14.561], [-4.48, -6.64, 14.643], [-8.593, -8.756, 14.725], [-5.862, -4.189, 16.574], [-1.88, -1.876, 16.331], [-9.919, -10.991, 16.479], [-5.927, -8.721, 16.514], [-9.88, -6.404, 16.476], [-4.541, -6.455, 17.383], [-8.543, -4.118, 17.32], [-4.521, -1.895, 17.407], [-4.532, -10.985, 17.345], [-8.559, -8.708, 17.426], [-7.205, -1.877, 18.241], [-7.18, -10.977, 18.265], [-3.187, -8.707, 18.254], [-7.221, -6.416, 18.261], [-3.145, -4.151, 18.26], [-4.539, -6.429, 20.137], [-8.558, -4.174, 20.124], [-4.521, -1.917, 20.162], [-4.573, -11.007, 20.124], [-8.547, -8.726, 20.148], [-3.214, -8.727, 20.985], [-7.193, -6.46, 21.018], [-3.168, -4.136, 21.045], [-7.216, -1.917, 21.006], [-7.2, -10.993, 21.044], [-5.836, -4.194, 21.886], [-1.828, -1.88, 22.037], [-9.849, -10.972, 21.833], [-5.84, -8.73, 21.94], [-9.88, -6.414, 21.82]]}}], "notes_on_the_results": {"notes": ["at hole barriers under 0.02 eV the Fermi level is inside r²SCAN's own valence band, whose holes may hold the barrier up", "the search could add or remove atoms at the chemical potentials given, as if from a reservoir, and the interface energy includes what that gained; had the two crystals been their only source, with pure elements left over, the same cells would give 0.90 J/m², or less if those elements reacted in turn"]}, "run_times": ["structure search with the learned potential PET-MAD, 2 runs (154 to 167 atoms): 622 to 652 s each on 16 vCPUs (AMD EPYC).", "r²SCAN relaxation in our DFT code, 2 runs (154 to 167 atoms): 241 to 259 s each on 16 vCPUs (AMD EPYC, Intel Xeon).", "r²SCAN single point in our DFT code (167 atoms): 993 s on 60 vCPUs (Intel Xeon).", "r²SCAN single point in our DFT code (154 atoms): 83 s on 60 vCPUs (AMD EPYC)."]}